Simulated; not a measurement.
{"series": "The Σ43 (335)[1-10] symmetric tilt boundary in rock salt crystals", "what_changes": "the crystal", "about": "These values are gathered from the members' own records, and the series may have further members that aren't given here. A pair of members is compared in the methods that have both. The methods disagree on it if two put it in opposite orders, each by more than any stated margin, and it's otherwise too close to tell if one is within that margin. Signs are counted likewise. A percentage is null where the mean size is within the margin. Agreement between methods doesn't show that they're right.", "quantities": [{"quantity": "the boundary's energy, in J/m²", "methods_and_checks": [{"for": ["HfN", "ZrN"], "about": "DFT at 0 K in the DFT code, on the lowest form that a search with potentials found, but for any that was set aside. r²SCAN relaxed it, and PBEsol and RPBE are single points, scaled to their own bulk volumes. The boundary has the crystal's own composition. The parted faces keep the boundary's repeat, with no larger reconstruction, and may keep part of the boundary. A larger repeat or a further search may find a weaker cut. Our energies of conducting compounds' boundaries have no lab check, as we found no usable measurement."}, {"for": ["MgO"], "about": "DFT at 0 K in the DFT code, on the lowest form that a search with potentials found, but for any that was set aside. r²SCAN relaxed it, and HSE06 and PBEsol are single points, scaled to their own bulk volumes. The boundary has the crystal's own composition. The parted faces keep the boundary's repeat, or a small multiple of it, with no larger reconstruction, and may keep part of the boundary. A larger repeat or a further search may find a weaker cut. Too few measurements could be compared to pass or fail our energies of oxides' boundaries. The mean error of r²SCAN was 0.83 J/m² for 2 loosely measured polycrystals, MgO and Al₂O₃ (45% of their size). Two or three ordered boundaries stood for each."}, {"for": ["TaC", "TiC", "TiN"], "about": "DFT at 0 K in the DFT code, on the lowest form that a search with potentials found, but for any that was set aside. r²SCAN relaxed it, and PBEsol and RPBE are single points, scaled to their own bulk volumes. The boundary has the crystal's own composition. The parted faces keep the boundary's repeat, or a small multiple of it, with no larger reconstruction, and may keep part of the boundary. A larger repeat or a further search may find a weaker cut. Our energies of conducting compounds' boundaries have no lab check, as we found no usable measurement."}], "members": [{"member": "HfN", "r²SCAN": 1.84, "PBEsol": 2.326, "RPBE": 1.631}, {"member": "MgO", "r²SCAN": 2.504, "HSE06": 2.446, "PBEsol": 2.348}, {"member": "TaC", "r²SCAN": 2.182, "PBEsol": 2.206, "RPBE": 2.014}, {"member": "TiC", "r²SCAN": 2.094, "PBEsol": 1.938, "RPBE": 1.728}, {"member": "TiN", "r²SCAN": 2.582, "PBEsol": 2.634, "RPBE": 2.268}, {"member": "ZrN", "r²SCAN": 2.296, "PBEsol": 2.496, "RPBE": 2.126}], "agreement": {"margin": 0.02, "all methods": {"on_each_member's_sign": {"agree": 6, "disagree": 0}, "on_each_pair's_order": {"agree": 12, "disagree": 3}}, "PBEsol against r²SCAN": {"on_each_member's_sign": {"agree": 6, "disagree": 0}, "on_each_pair's_order": {"agree": 12, "disagree": 3}, "mean_difference": 0.075, "mean_absolute_difference_as_percent_of_the_mean_size": 8.0, "mean_absolute_difference_in_changes_between_members_as_percent_of_their_mean_size": 85.2}, "RPBE against r²SCAN": {"on_each_member's_sign": {"agree": 5, "disagree": 0}, "on_each_pair's_order": {"agree": 10, "disagree": 0}, "mean_difference": -0.245, "mean_absolute_difference_as_percent_of_the_mean_size": 11.2, "mean_absolute_difference_in_changes_between_members_as_percent_of_their_mean_size": 32.0}}}, {"quantity": "the work of separation, in J/m²", "methods_and_checks": [{"for": ["HfN", "ZrN"], "about": "DFT at 0 K in the DFT code, on the lowest form that a search with potentials found, but for any that was set aside. r²SCAN relaxed it, and PBEsol and RPBE are single points, scaled to their own bulk volumes. The boundary has the crystal's own composition. The parted faces keep the boundary's repeat, with no larger reconstruction, and may keep part of the boundary. A larger repeat or a further search may find a weaker cut. Our energies of conducting compounds' boundaries have no lab check, as we found no usable measurement."}, {"for": ["MgO"], "about": "DFT at 0 K in the DFT code, on the lowest form that a search with potentials found, but for any that was set aside. r²SCAN relaxed it, and HSE06 and PBEsol are single points, scaled to their own bulk volumes. The boundary has the crystal's own composition. The parted faces keep the boundary's repeat, or a small multiple of it, with no larger reconstruction, and may keep part of the boundary. A larger repeat or a further search may find a weaker cut. Too few measurements could be compared to pass or fail our energies of oxides' boundaries. The mean error of r²SCAN was 0.83 J/m² for 2 loosely measured polycrystals, MgO and Al₂O₃ (45% of their size). Two or three ordered boundaries stood for each."}, {"for": ["TaC", "TiC", "TiN"], "about": "DFT at 0 K in the DFT code, on the lowest form that a search with potentials found, but for any that was set aside. r²SCAN relaxed it, and PBEsol and RPBE are single points, scaled to their own bulk volumes. The boundary has the crystal's own composition. The parted faces keep the boundary's repeat, or a small multiple of it, with no larger reconstruction, and may keep part of the boundary. A larger repeat or a further search may find a weaker cut. Our energies of conducting compounds' boundaries have no lab check, as we found no usable measurement."}], "members": [{"member": "HfN", "r²SCAN": 2.88, "PBEsol": 3.03, "RPBE": 2.19}, {"member": "MgO", "r²SCAN": 2.21, "HSE06": 1.96, "PBEsol": 2.06}, {"member": "TaC", "r²SCAN": 4.22, "PBEsol": 4.78, "RPBE": 3.5}, {"member": "TiC", "r²SCAN": 4.73, "PBEsol": 5.1, "RPBE": 3.85}, {"member": "TiN", "r²SCAN": 3.19, "PBEsol": 3.36, "RPBE": 2.26}, {"member": "ZrN", "r²SCAN": 2.89, "PBEsol": 3.37, "RPBE": 2.28}], "agreement": {"margin": 0.04, "all methods": {"on_each_member's_sign": {"agree": 6, "disagree": 0}, "on_each_pair's_order": {"agree": 13, "disagree": 0, "too_close_to_tell": 2}}, "PBEsol against r²SCAN": {"on_each_member's_sign": {"agree": 6, "disagree": 0}, "on_each_pair's_order": {"agree": 13, "disagree": 0, "too_close_to_tell": 2}, "mean_difference": 0.263, "mean_absolute_difference_as_percent_of_the_mean_size": 9.3, "mean_absolute_difference_in_changes_between_members_as_percent_of_their_mean_size": 28.0}, "RPBE against r²SCAN": {"on_each_member's_sign": {"agree": 5, "disagree": 0}, "on_each_pair's_order": {"agree": 8, "disagree": 0, "too_close_to_tell": 2}, "mean_difference": -0.766, "mean_absolute_difference_as_percent_of_the_mean_size": 21.4, "mean_absolute_difference_in_changes_between_members_as_percent_of_their_mean_size": 16.5}}}, {"quantity": "the excess volume, in Å³/Å²", "methods_and_checks": [{"for": ["HfN", "ZrN"], "about": "DFT at 0 K in the DFT code, on the lowest form that a search with potentials found, but for any that was set aside. r²SCAN relaxed it, and PBEsol and RPBE are single points, scaled to their own bulk volumes. The boundary has the crystal's own composition. The parted faces keep the boundary's repeat, with no larger reconstruction, and may keep part of the boundary. A larger repeat or a further search may find a weaker cut. Our energies of conducting compounds' boundaries have no lab check, as we found no usable measurement."}, {"for": ["MgO"], "about": "DFT at 0 K in the DFT code, on the lowest form that a search with potentials found, but for any that was set aside. r²SCAN relaxed it, and HSE06 and PBEsol are single points, scaled to their own bulk volumes. The boundary has the crystal's own composition. The parted faces keep the boundary's repeat, or a small multiple of it, with no larger reconstruction, and may keep part of the boundary. A larger repeat or a further search may find a weaker cut. Too few measurements could be compared to pass or fail our energies of oxides' boundaries. The mean error of r²SCAN was 0.83 J/m² for 2 loosely measured polycrystals, MgO and Al₂O₃ (45% of their size). Two or three ordered boundaries stood for each."}, {"for": ["TaC", "TiC", "TiN"], "about": "DFT at 0 K in the DFT code, on the lowest form that a search with potentials found, but for any that was set aside. r²SCAN relaxed it, and PBEsol and RPBE are single points, scaled to their own bulk volumes. The boundary has the crystal's own composition. The parted faces keep the boundary's repeat, or a small multiple of it, with no larger reconstruction, and may keep part of the boundary. A larger repeat or a further search may find a weaker cut. Our energies of conducting compounds' boundaries have no lab check, as we found no usable measurement."}], "members": [{"member": "HfN", "r²SCAN": 0.76}, {"member": "MgO", "r²SCAN": 0.58}, {"member": "TaC", "r²SCAN": 0.21}, {"member": "TiC", "r²SCAN": 0.26}, {"member": "TiN", "r²SCAN": 0.38}, {"member": "ZrN", "r²SCAN": 0.41}]}]}